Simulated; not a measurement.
{"formula": "Tl2WCl6", "space_group": "I4/mmm", "property": "lattice thermal conductivity", "of": {"temperature_K": 300}, "method": {"name": "harmonic phonons by finite displacements in r²SCAN+U+rVV10", "program": "Our DFT code for the forces and phonopy 4.13 for the interpolation, with our own scripts for the force constants and sums", "known_error": "In our tests of r²SCAN, 11 of 136 crystals with a measured structure had an imaginary mode, and in 7 crystals whose lowest mode was at 20i to 73i cm⁻¹, VASP's lay within 9 cm⁻¹ of it."}, "notes": ["Its magnetic state has less symmetry than its space group, as has any distortion that comes with it, which can split modes, and where it makes two kinds of one named point, the softer is listed.", "The vibrations are calculated without spin–orbit coupling, which can shift them with such heavy atoms.", "The remaining notes are on the crystal's structure and ground state.", "The magnetic orders were compared without spin–orbit coupling, which is strong on W, and can change which is lowest.", "r²SCAN+U+rVV10 can choose the wrong magnetic order, or give one to a crystal that really has none.", "With a U, an order of the d orbitals can distort a crystal far more than it really does."], "caution": "Some of these results are doubtful; see the notes after them.", "structure": {"cell": {"a": 6.8, "c": 10.164}, "sites": [["Tl", "4d", 0, 0.5, 0.25], ["W", "2a", 0, 0, 0], ["Cl", "4e", 0, 0, 0.239], ["Cl", "8h", 0.2467, 0.2467, 0]], "relaxed_in": "r²SCAN+U+rVV10 (U = 3 eV on W)", "starting_structure": "a calculated one from the Materials Project"}, "values": {"conductivity_W_per_m_K": null}, "ground_state": {"method": "r²SCAN+U+rVV10", "program": "our DFT code", "energy_above_hull_meV_per_atom": 0, "magnetic_order": "antiferromagnetic"}, "notes_on_the_results": {"notes": ["No conductivity was calculated, since the Boltzmann equation needs every phonon to be real.", "There are imaginary modes at 2 of the 6 wavevectors that were calculated. The lowest calculated mode is 28i cm⁻¹ at Γ. It has 100% of its kinetic energy on Cl, and moves the atoms mostly perpendicular to c. Cl moves furthest. So the crystal would distort at 0 K, unless zero-point motion prevents it. Heat can make such a structure stable, which harmonic phonons can't show.", "Its d or f orbitals are ordered, and how its modes split depends on which of their states the search found.", "The remaining notes are on the crystal's structure and ground state.", "The crystal's relaxation began in space group Fm-3m with 9 atoms in the primitive cell, and didn't keep that symmetry.", "The gap in r²SCAN+U+rVV10 may be too narrow, but a U on Mo or W can also open a gap in a crystal that is really a metal."]}, "run_times": {"this_property": ["Our DFT code, r²SCAN+U+rVV10 single point, 76 runs (spin-polarised): from 19 s (18 atoms, 64 k-points) to 1.7 min (36 atoms, 32 k-points) on 16 vCPUs (AMD EPYC), summing to 83 min.", "Our DFT code, PBEsol+U single point, 4 runs (18 atoms, spin-polarised): from 9 s (12 k-points, light settings) to 16 s (24 k-points) on 4 vCPUs (AMD EPYC), summing to 48 s.", "Our DFT code, PBEsol+U search for the lowest filling of the orbitals, 2 runs (18 atoms, 8 k-points, spin-polarised, light settings): 6 to 64 s each on 4 vCPUs (AMD EPYC).", "Our DFT code, PBEsol+U relaxation, 2 runs (18 atoms, spin-polarised): 13 s (24 k-points, 6 steps) and 16 s (90 k-points, 2 steps) on 16 vCPUs (AMD EPYC).", "Our DFT code, PBEsol+U single point with band energies, 3 runs (18 atoms, 90 k-points, spin-polarised): from 11 s (bands at 15 k-points) to 26 s (bands at 73 k-points) on 16 vCPUs (AMD EPYC), summing to 57 s.", "Our DFT code, PBEsol+U DFPT permittivity and Born charges with their ground state (18 atoms, 36 k-points, further k-points of its own for the field's response, spin-polarised): 92 s on 16 vCPUs (AMD EPYC).", "phonopy, phonon spectrum and thermal properties from given force constants (9 atoms): 3 s on 4 vCPUs (AMD EPYC).", "phonopy, phonon density of states from given force constants (9 atoms): 2 s on 4 vCPUs (AMD EPYC).", "Together these used 23 vCPU-hours."]}}